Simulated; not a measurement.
{"formula": "Zn3GaB6PO12", "space_group": "R3m", "property": "relaxed structure and formation energy", "method": {"name": "r²SCAN", "program": "dft", "known_error": "On oxides and halides in our tests, it missed measured formation enthalpies by 0.07 eV per atom and volumes by 1% on average. Its competing phases and elements may have used one too. Put on one zero, their energies agreed within 0.13 meV per atom in nine of ten, but about one magnetic run in fifty ended in another state."}, "notes": ["A learned potential took the relaxation's first steps, and DFT finished it. No distortion of lower symmetry was looked for, except any that an order of spins or orbitals brings, so the crystal may be unstable against one.", "The hull is built from a list of measured and predicted phases of these elements, in the same method. Most of those were relaxed by a learned potential and then loosely by DFT, which in a few left the potential's cell as it was.", "A label such as O1 counts that element's sites, in the structure's order.", "Our list of phases has no other structure of this formula, so none was compared.", "The relaxed crystal is itself among the listed phases, one from the Materials Project.", "The gap in r²SCAN is typically 20 to 30% too narrow, by our tests."], "structure": {"cell": {"a": 10.799, "c": 6.58}, "sites": [["Zn", "9b", 0.1115, 0.8885, 0], ["Ga", "3a", 0, 0, 0.4594], ["B", "18c", 0.0835, 0.4147, 0.2781], ["P", "3a", 0, 0, 0.1196], ["O", "9b", 0.0917, 0.9083, 0.5885], ["O", "9b", 0.1906, 0.8094, 0.1999], ["O", "18c", 0.0501, 0.3821, 0.494]], "relaxed_in": "r²SCAN", "before_relaxation": {"source": "a calculated one from the Materials Project", "space_group": "R3m", "cell": {"a": 10.913, "c": 6.65}, "sites": [["Zn", "9b", 0.1114, 0.8886, 0], ["Ga", "3a", 0, 0, 0.4582], ["B", "18c", 0.0833, 0.4147, 0.277], ["P", "3a", 0, 0, 0.1187], ["O", "9b", 0.0921, 0.9079, 0.5879], ["O", "9b", 0.1912, 0.8088, 0.1996], ["O", "18c", 0.0491, 0.3814, 0.4921]]}}, "values": {"formation_energy_eV_per_atom": -2.221, "energy_above_hull_meV_per_atom": 0, "cohesive_energy_eV_per_atom": 5.78, "band_gap_eV": 4.8, "gap_is_direct": true, "least_direct_gap_eV": 4.8, "density_g_per_cm3": 4.15, "volume_Å3_per_atom": 9.63, "magnetic_order": "none", "dimensions_of_bonding": 3, "is_polar": true, "nearest_neighbours_Å": {"B–O": 1.46, "Ga–O": 1.91, "Zn–O": 1.98, "Zn–P": 2.23}, "neighbours": {"Zn": "3 O (1 at 1.98 and 2 at 2.00 Å) and 1 P at 2.23 Å [ZnO₃P tetrahedron, angles 100 to 118°]", "Ga": "3 O at 1.91 Å and 1 P at 2.24 Å [GaO₃P tetrahedron, angles 102 to 116°]", "B": "4 O (1 at 1.46, 2 at 1.47 and 1 at 1.51 Å)", "P": "3 Zn at 2.23 Å and 1 Ga at 2.24 Å", "O1": "2 B at 1.51 Å (130° apart) and 1 Ga at 1.91 Å", "O2 and O3": "2 B at 1.46 to 1.47 Å (132° apart) and 1 Zn at 1.98 to 2.00 Å"}, "shortest_distances_of_other_pairs_Å": {"Zn–Zn": 3.61, "Zn–Ga": 3.67}, "lowest_mixture_of_other_formulas": [{"formula": "Zn4B6O13", "space_group": "I-43m", "share_of_atoms": 0.6, "formation_energy_eV_per_atom": -2.308, "structure_is_from": "the Materials Project"}, {"formula": "ZnB4O7", "space_group": "Pbca", "share_of_atoms": 0.313, "formation_energy_eV_per_atom": -2.442, "structure_is_from": "the Materials Project"}, {"formula": "GaP", "space_group": "F-43m", "share_of_atoms": 0.087, "formation_energy_eV_per_atom": -0.526, "structure_is_from": "the Materials Project"}], "energy_above_that_mixture_meV_per_atom": -26}, "notes_on_the_results": {"notes": ["Through its 1 P and 3 O, Zn shares corners with 2 Zn (Zn–P–Zn 108°), 1 Ga and 6 B. Through its 1 P and 3 O, Ga shares corners with 3 Zn and 6 B. Through its 4 O, B shares corners with 3 Zn, 1 Ga and 4 B (B–O–B 130 to 132°).", "The formation energy is relative to hcp Zn, α-Ga, α-rhombohedral B, black P (measured enthalpies usually start from red P or else from white P, which lies higher) and O₂ molecules.", "No moments survive from a start with parallel spins.", "The band gap is direct, at Γ."]}, "run_times": {"relaxation_and_ground_state": ["The learned potential PET-MAD, first guess at the structure, which DFT may not use (23 atoms): 9 s on 4 vCPUs (Intel Xeon).", "r²SCAN single point, 2 runs (23 atoms): 18 s (54 k-points, spin-polarised) and 21 s (6×6×6 k-mesh) on 4 vCPUs (AMD EPYC).", "r²SCAN relaxation (23 atoms, 54 k-points, 5 steps): 10 s on 16 vCPUs (AMD EPYC).", "r²SCAN single point with band energies (23 atoms, 54 k-points, bands at 62 k-points): 10 s on 16 vCPUs (AMD EPYC).", "r²SCAN single point with band energies (23 atoms, 54 k-points, bands at 3 k-points): 14 s on 4 vCPUs (AMD EPYC).", "Together these used 9.5 vCPU-minutes."]}}